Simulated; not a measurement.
{"formula": "TiAu", "space_group": "P4/nmm", "property": "relaxed structure and ground state", "method": {"name": "BEEF-vdW", "program": "VASP 6.6.1", "in_general": "The crystal is relaxed with density functional theory in VASP, a plane-wave PAW code, using BEEF-vdW, a nonlocal van der Waals functional that was trained on molecules, solids and surfaces, with spin. DFT starts from a learned potential's guess (PET-MAD or PET-OMat) where that lies near the starting structure, and from the starting structure too where the guess goes far. A few collinear magnetic orders are tried wherever a moment survives, and the relaxation keeps the starting symmetry unless such an order lowers it. All this is at 0 K, for perfectly ordered crystals, without zero-point energy, spin–orbit coupling or a Hubbard U. VASP gives the energies, forces and stresses, and our own optimiser moves the atoms and the cell, with the stress corrected for the finite cutoff."}, "values": {"volume_Å3_per_atom": 17.42, "density_g_per_cm3": 11.67, "formation_energy_eV_per_atom": -0.378, "band_gap_eV": 0.0, "magnetic_order": "none"}, "structure": {"origin_choice": 2, "cell": {"a": 3.351, "c": 6.203}, "sites": [["Ti", "2c", 0.25, 0.25, 0.1316], ["Au", "2c", 0.25, 0.25, 0.6423]], "relaxed_in": "BEEF-vdW", "starting_structure": "a calculated one from the Materials Project", "before_relaxation": {"space_group": "P4/nmm", "origin_choice": 2, "cell": {"a": 3.322, "c": 6.103}, "sites": [["Ti", "2c", 0.25, 0.25, 0.1355], ["Au", "2c", 0.25, 0.25, 0.6397]]}}, "notes_on_the_results": {"notes": ["Relaxed TiAu: space group P4/nmm, 4 atoms in the primitive cell, 17.42 Å³ per atom, 11.67 g/cm³", "Neighbours: Ti has 6 Au (4 at 2.75, 1 at 3.03 and 1 at 3.17 Å) and 8 Ti (4 at 2.88 and 4 at 3.35 Å). Au has 6 Ti (4 at 2.75, 1 at 3.03 and 1 at 3.17 Å) and 4 Au at 2.95 Å.", "Formation energy: −0.378 eV per atom, from hcp Ti (space group P6_3/mmc) and fcc Au (space group Fm-3m).", "Magnetism: no moments. No lower state came from starting with parallel or opposed spins.", "Band gap (BEEF-vdW): none, so it is a metal. The density of states at the Fermi level, averaged over about 0.1 eV, is 0.53 per eV per atom."]}, "run_times": {"this_calculation": ["VASP, BEEF-vdW single point, 10 runs (light settings): from 24 s (4 atoms, 500 k-points) to 3.8 min (8 atoms, 250 k-points, spin-polarised) on 16 vCPUs, summing to 15 min.", "The learned potential PET-OMat, finite-difference Hessian to precondition DFT's relaxation, 2 runs (4 atoms): 10 s each on 4 vCPUs (AMD EPYC).", "VASP, BEEF-vdW relaxation, 2 runs (4 atoms, 3 steps): 90 s (294 k-points) and 4.1 min (1,452 k-points) on 16 vCPUs (AMD EPYC).", "VASP, BEEF-vdW single point with band energies (4 atoms, 648 k-points, bands at 165 k-points): 54 s on 16 vCPUs (Intel Xeon).", "Together these used 5.7 vCPU-hours."]}}